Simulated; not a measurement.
{"formula": "BaAu6Si", "space_group": "R-3m", "property": "plasma frequency and Fermi velocity", "method": {"name": "r²SCAN", "program": "The DFT code and BoltzTraP2 26.3.1", "known_error": "In our tests on 28 metals, its plasma frequencies missed the measured ones by 13% in the median and were mostly too high, most of all in the magnets Fe and FeSn, at 1.7 and 2.6 times the measured."}, "notes": ["BoltzTraP2 interpolated the bands from 380 irreducible k-points. The sums over the Fermi surface are at 300 K, without spin–orbit coupling. The plasma frequency is Drude's, unscreened. All electrons are taken to have one mean free path λ, which isn't calculated. Correlations that make electrons heavier are left out."], "values": {"plasma_frequency_eV": 4.77, "rms_fermi_velocity_1e5_m_per_s": 7.46, "resistivity_times_mean_free_path_1e-16_ohm_m2": 17.3, "lowest_plasma_frequency_eV": 3.8, "highest_plasma_frequency_eV": 5.19, "resistivity_times_mean_free_path_along_best_axis_1e-16_ohm_m2": 15.5, "resistivity_times_mean_free_path_along_worst_axis_1e-16_ohm_m2": 22.5}, "structure": {"cell": {"a": 6.695, "c": 13.725}, "sites": [["Ba", "3a", 0, 0, 0], ["Au", "18h", 0.137, 0.863, 0.234], ["Si", "3b", 0, 0, 0.5]], "relaxed_in": "r²SCAN", "starting_structure": "a calculated one from the Alexandria database"}, "ground_state": {"method": "r²SCAN", "program": "dft", "energy_above_hull_meV_per_atom": 40, "magnetic_order": "none"}, "notes_on_the_results": {"notes": ["The plasma frequency is 5.19 eV in the ab plane and 3.80 along c, with a root mean square of 4.77. On their own k-mesh, these sums have 0.35 states per eV and atom at the Fermi level.", "The resistivity times λ is 15.5 × 10⁻¹⁶ Ω m² in the ab plane and 22.5 along c, with a harmonic mean of 17.3."]}, "run_times": {"this_property": ["r²SCAN single point with band energies (8 atoms, 7×7×7 k-mesh, bands at 58 k-points): 13 s on 4 vCPUs (AMD EPYC).", "r²SCAN single point with band energies, 4 runs (8 atoms, 7×7×7 k-mesh): from 10 s (bands at 146 k-points) to 19 s (bands at 320 k-points) on 16 vCPUs (AMD EPYC), summing to 60 s.", "BoltzTraP2, band interpolation and Boltzmann transport, 3 runs (8 atoms): from 13 s (3 bands, 58 irreducible k-points) to 14 s (4 bands, 380 irreducible k-points) on 4 vCPUs (AMD EPYC), summing to 40 s.", "Together these used 20 vCPU-minutes."]}}